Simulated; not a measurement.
{"step": "H2* → 2 H*", "covered_by": "N(CH3)2*, 4 in the cell, or 3.6 a nm²", "face": "Mo(321)", "about": "Part of a network of reactions for the thermal atomic layer deposition of Mo on itself. The slab was cut from the crystal at rev-vdW-DF2's lattice (a = 3.149 Å), and is 8.2 Å thick, with its lowest 45% of atoms held. It has narrow (110) terraces, between close-packed steps. In rev-vdW-DF2's tests of this slab with Cl, CO and an adatom, a finer k-mesh than the energies' moved an energy of adsorption by up to 0.02 eV (0.9%), a wider cell (where the site was the same) by 0.010 eV (0.5%), and more held layers by 0.007 eV (0.4%), where the percentages are of those energies' mean size.", "method": "Plane-wave PAW DFT in our DFT code. rev-vdW-DF2 made the structures and vibrations, from starts that learned potentials proposed, and r²SCAN+rVV10, optB88-vdW and RPBE are single points on those structures. optB88-vdW is close kin to rev-vdW-DF2, so their agreement shows little. RPBE has no dispersion, so it binds large fragments too weakly, to the slab and to each other. A star marks what is adsorbed. Energies are electronic, with no zero-point energy unless they say so. PET-MAD ran with D3 dispersion. The slab is Mo66, with its lowest 30 atoms held, in a cell of 1.11 nm² by 25 Å, with a dipole correction. Its k-mesh is 2×2 shifted for structures and 3×3 for energies, which are extrapolated from a Gaussian smearing of 0.2 eV. Each energy had a search for lower electronic states. rev-vdW-DF2's also tested for a magnet, and the other methods have spin only where it found one. In a bond or a structure the slab's atoms are marked (s) and the layer's (l), and z is from the slab's highest atom under the layer alone. Atoms count as bonded within 1.22 times the sum of their covalent radii plus 0.1 Å, and hollows of different stacking aren't told apart. Wavenumbers are with the slab held still, so by the reduced mass the stretch of a bond to one of its atoms is too low, by up to about half where that atom is much the lighter. The layer is held still too, so the stretch of a heavy atom's bond to one of its light atoms can be several times too low. The layer's copies are spectators, and whatever the equation names is added to them. Every structure has that same count, which stay whole on the slab but are arranged anew, and its energy is taken against the layer alone, as its own search arranged it, which needn't be the lowest way. What is added can squeeze the spectators into the rest of a small cell, which can cost more than on a wide face at this coverage. Only a metal atom that is added, bare or in a complex, may bond to spectators, and not if one of its ligands is their like. Any other bond to one counts as another species, and so as another step. Whether such a layer would form, or last at a process's temperature, isn't tested here. Each reactant and product is at its lowest found, in a cell of its own with the whole layer. But H2* was sought by landing the free molecule, so a lower form may lie behind a barrier. A path may pass through such a form, and the values still count from the given one.", "the_layer_alone_in_rev-vdW-DF2": {"copies_by_their_bonds": {"N to 2 Mo": 4}}, "search": "The learned potential PET-MAD began 18 scans and 40 guesses with the bonds half made, tried tops in 112 further arrangements of the spectators, and refined the lowest. DFT tried 3 of its lowest paths, and a lower one may exist. Moves between sites, of the spectators too, are taken to be faster than the step.", "known_errors": ["Against 15 barriers of small molecules on Ru, Rh, Ir and NiAl, derived from measurements (three are those of functionals that match molecular beams, one of them RPBE), the mean absolute error was 0.41 eV (46% of the mean size) in rev-vdW-DF2, 0.50 (55%) in r²SCAN+rVV10, 0.35 (39%) in optB88-vdW and 0.16 (18%) in RPBE. On average rev-vdW-DF2 put the 7 from the gas 0.56 eV (77%) too low, the 5 splittings on the surface 0.29 eV (31%) too low and the 3 recombinations 0.28 eV (22%) too high. In rev-vdW-DF2, 29 differences between them of over 0.2 eV (0.87 on average) were 58% off, and 86% had the right sign. So rev-vdW-DF2 missed our pass mark (0.2 eV and 25%, with differences under 50% off and 85% right in sign). RPBE met it. Trends between faces are barely tested. No measured case had a halogen, a precursor or a large ligand, or was on Mo or a silicide.", "That check is of clean faces. Among spectators only two values were checked, water's binding among O on Ru and CO's barrier to burning among O on Rh (with 0.44 of a layer, against the measured 0.5), and the mean absolute error was 0.18 eV (20% of the mean size) in rev-vdW-DF2, 0.33 (37%) in r²SCAN+rVV10, 0.18 (21%) in optB88-vdW and 0.27 (30%) in RPBE. These are too few for a pass.", "A lower arrangement may exist. A fragment that is no step's reactant has seldom had such a start.", "Of 161 random states and tops on covered faces, a search twice as long from another seed found one lower by over 0.1 eV for 29 (18%), by 1.12 eV at most, and only a higher one for 25. It found one for 1 of the 2 that had none.", "In 14 random cases with no spin in the narrower cells, VASP's r²SCAN+rVV10 gave the saddles' heights over their two ends within 0.008 eV of this program's on average (1.0% of their mean size), and 0.04 eV at worst."], "outcome": "The top is a saddle that was converged on DFT's forces, with a negative curvature along its mode. DFT relaxations from its two sides gave the structures before and after it. Those could stop at 0.05 eV/Å, so either may be a shelf and no true minimum.", "top_above_the_reactants_eV": {"covered": {"rev-vdW-DF2": 0.03, "r²SCAN+rVV10": 0.02, "optB88-vdW": 0.05, "RPBE": 0.05, "range": "0.03 eV, of values near zero (0.03 eV without RPBE)"}, "clean": {"rev-vdW-DF2": 0.04, "r²SCAN+rVV10": 0.01, "optB88-vdW": 0.05, "RPBE": 0.03}}, "top_above_the_free_molecule_eV": {"covered": {"rev-vdW-DF2": -0.29, "r²SCAN+rVV10": -0.41, "optB88-vdW": -0.23, "RPBE": 0.0, "range": "0.41 eV, 176% of their mean size (0.18 eV without RPBE)", "signs": "too near zero to tell"}, "clean": {"rev-vdW-DF2": -0.4, "r²SCAN+rVV10": -0.56, "optB88-vdW": -0.35, "RPBE": -0.24}}, "top_above_the_products_eV": {"covered": {"rev-vdW-DF2": 1.37, "r²SCAN+rVV10": 1.54, "optB88-vdW": 1.39, "RPBE": 1.35, "range": "0.19 eV, 13% of their mean size (0.17 eV without RPBE)"}, "clean": {"rev-vdW-DF2": 1.13, "r²SCAN+rVV10": 1.23, "optB88-vdW": 1.15, "RPBE": 1.13}}, "reaction_energy_eV": {"covered": {"rev-vdW-DF2": -1.34, "r²SCAN+rVV10": -1.52, "optB88-vdW": -1.34, "RPBE": -1.3, "range": "0.22 eV, 16% of their mean size (0.18 eV without RPBE)", "signs": "agree"}, "clean": {"rev-vdW-DF2": -1.09, "r²SCAN+rVV10": -1.22, "optB88-vdW": -1.1, "RPBE": -1.1}}, "rise_of_the_top_from_the_clean_face_eV": {"rev-vdW-DF2": 0.11, "r²SCAN+rVV10": 0.15, "optB88-vdW": 0.13, "RPBE": 0.24, "range": "0.13 eV, 83% of their mean size (0.04 eV without RPBE)", "signs": "agree"}, "entrance": "PET-MAD pressed the molecule through the layer onto the slab and lifted it off in several ways, and DFT relaxed only the highest point of the lowest one or two, with the height of its centre held and springs that keep its bonds from stretching far, which can raise it. A point whose layer then moved by over 0.8 Å is passed over, so the easiest way in may be lower. It lay 6.1 Å from the slab, and at -0.04 eV against the free molecule in rev-vdW-DF2. So no clear barrier over the gas was seen, but the potential may hide one further in. The layer moved by up to 0.3 Å in that relaxation, so a point further in may lie higher.", "rates": {"about": "By transition-state theory, at kT/h over the highest in free energy of the top and the two sides, with no tunnelling, diffusion or count of equivalent paths. Where two fragments meet, a constant is per site, and is to be multiplied by both coverages. The adsorbate's atoms vibrate harmonically on a rigid slab, with imaginary modes and those under 50 cm⁻¹ raised to that, which understates the entropy of what is loosely bound. They leave out the layer's own vibrations and the entropy of its arrangements.", "°C": [200, 300, 400], "forward": "In every method its free energy only falls, so it's at the theory's ceiling of kT/h, about 1e13 per s.", "backward": {"rev-vdW-DF2_zero_point_change_to_the_top_eV": -0.11, "rev-vdW-DF2_prefactor_over_the_top_at_300_°C_per_s": "2.1e+13", "log10_rate_constant_per_s": {"rev-vdW-DF2": [-0.6, 2.0, 3.8], "r²SCAN+rVV10": [-2.6, 0.4, 2.4], "optB88-vdW": [-0.6, 1.9, 3.8], "RPBE": [-0.2, 2.3, 4.1], "range": [2.4, 1.9, 1.7], "range_without_RPBE": [2.0, 1.6, 1.4]}}, "from_the_gas": {"about": "Of an ideal gas that is trapped at every collision, and then either leaves or takes this step, on 15 sites a nm². It assumes a free way to where the path begins, which may be a ready hole in the layer, so the real chance may be orders of magnitude lower.", "collisions_per_site_and_s_at_10_Pa": [57000.0, 52000.0, 48000.0], "log10_chance_per_collision_if_the_way_in_is_free": {"rev-vdW-DF2": [0.0, 0.0, -0.1], "r²SCAN+rVV10": [0.0, 0.0, 0.0], "optB88-vdW": [0.0, -0.1, -0.1], "RPBE": [-1.4, -1.4, -1.3], "range": [1.4, 1.4, 1.3], "range_without_RPBE": [0.0, 0.1, 0.1]}}}, "in_rev-vdW-DF2": {"apart": {"H2*": "H to 1 Mo (×2)", "H*": "H to 2 Mo"}, "along_the_path": {"before": {"eV_against_the_top_on_the_structures_mesh": -0.03, "parting_H1–H2_Å": 0.89, "bonded": "H to 1 Mo (×2)"}, "top": {"eV_against_the_top_on_the_structures_mesh": 0.0, "parting_H1–H2_Å": 1.09, "bonded": "H to 1 Mo (×2)"}, "after": {"eV_against_the_top_on_the_structures_mesh": -1.14, "parting_H1–H2_Å": 2.77, "bonded": "H to 3 Mo (×2)"}}, "at_the_top": {"bonds_to_the_slab_Å": {"H1–Mo(s)": [1.8], "H2–Mo(s)": [1.84]}, "bader_charge_e": -0.37, "bader_charges_e": {"H1": -0.2, "H2": -0.17}, "work_function_eV": {"the_layer_alone": 3.26, "with_it": 3.25}, "wavenumbers_cm-1": "794i 253 351 456 1534 1680", "to_the_nearest_spectators_Å": ["H1–H(l) 2.24", "H1–H(l) 2.65", "H1–H(l) 3.39"], "structure_Å": "H1 0.00 0.00 0.75; H2 -0.06 -0.96 0.24; Mo(s) 0.37 0.35 -0.98; H(l) -2.04 -0.38 1.60; H(l) -0.75 2.17 2.08; H(l) 2.66 0.15 2.85"}}, "doubts": ["Some of these results are doubtful; see the notes after them."], "notes_on_the_results": {"doubts": ["In rev-vdW-DF2 1 of 6 starts of H2* didn't stay as they were. The lowest of those became 2 H*, 1.09 eV below the given state, which may be short-lived.", "On PET-MAD 6 of 56 starts of H2* broke up, so it may split where it reaches the slab, as most of those starts put it in a ready hole in the layer. Its state is only the lowest that stayed whole.", "On PET-MAD 8 of 40 starts of H2* on the clean face broke up, so it may split as it lands. Its state is only the lowest that stayed whole."]}, "run_times": ["a search for a fragment's layers with the learned potential PET-MAD (156 atoms): 4,475 s on 16 vCPUs (AMD EPYC).", "anneals by molecular dynamics, and relaxations with a learned potential, and not DFT (102 atoms): 119 s on one shared H100.", "relaxations with a learned potential, and not DFT (102 atoms): 2 s on one shared H100.", "rev-vdW-DF2 relaxation of a slab in our DFT code, 4 runs (102 atoms): 130 to 244 s each on 16 vCPUs (AMD EPYC, Intel Xeon).", "rev-vdW-DF2 single point on a slab in our DFT code, with a search for lower electronic states, 3 runs (102 to 104 atoms): 28 to 530 s each on 16 vCPUs (AMD EPYC, Intel Xeon).", "a search for a fragment's poses with the learned potential PET-MAD (68 atoms): 191 s on 16 vCPUs (AMD EPYC).", "a search for a step's saddles with the learned potential PET-MAD, 2 runs (68 to 104 atoms): 224 to 2,542 s each on 16 vCPUs (AMD EPYC, Intel Xeon).", "a search for a fragment's poses among spectators with the learned potential PET-MAD (104 atoms): 968 s on 16 vCPUs (Intel Xeon).", "rev-vdW-DF2 search for a saddle and its ends in our DFT code, with the learned potential PET-MAD choosing the steps (104 atoms): 817 s on 16 vCPUs (Intel Xeon).", "r²SCAN+rVV10 single point on a slab in our DFT code, with a search for lower electronic states, 2 runs (102 to 104 atoms): 169 to 228 s each on 16 vCPUs (AMD EPYC).", "optB88-vdW single point on a slab in our DFT code, with a search for lower electronic states, 2 runs (102 to 104 atoms): 95 to 138 s each on 16 vCPUs (AMD EPYC, Intel Xeon).", "RPBE single point on a slab in our DFT code, with a search for lower electronic states, 2 runs (102 to 104 atoms): 81 to 86 s each on 16 vCPUs (AMD EPYC, Intel Xeon).", "rev-vdW-DF2 force constants of an adsorbate by finite differences in our DFT code (104 atoms): 320 s on 16 vCPUs (Intel Xeon)."]}